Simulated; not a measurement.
{"material": "amorphous SiO₂/largely crystalline HfO₂ with an oxide layer of 50% Dy and 50% V", "family": "dipole layers between amorphous silica and largely crystalline hafnia", "design": {"dopant": "Dy", "codopant": "V", "share": 50}, "added_cations_1e14_per_cm2": {"Dy": 3.63, "V": 3.63}, "method": "Learned potentials made this structure. NEP89 quenched the two films, and PET-MAD relaxed them, and then, with every mass set to 25 u, melted the middle of the stack at 5000 K, held it at 3200 K for 4.5 ps, cooled it to 1400 K in 9 ps and then to 100 K, and relaxed it. r²SCAN in our DFT code at 500 eV (PAW, Γ point, dipole correction) then relaxed it for up to 12 steps, towards 0.12 eV/Å. Atoms tagged 0 stayed where the potentials put them, and those tagged 2 moved as one body. The undoped stacks' and crystalline oxides' values were calculated beforehand in our DFT code, with the same PAW files. A threshold shift is the vacuum step of a blank, which is the same stack with a layer of HfO₂, less this stack's. The learned potential is poor for open 4f shells, so it melted Y in place of Dy, and only the DFT relaxation tells the two apart. There Dy is trivalent, with its 4f electrons held in the core, so their levels are left out of the gap.", "check_against_measurements": "This method missed its check: for six elements, differences between mean shifts were 0.32 V off, where 0.25 was allowed and predicting no change gives 0.44. That supports a large change's direction, and not its size. The other quantities are unchecked. Measured with Dy alone, in other stacks: about −0.25 V from a 1 nm cap, of which an unknown share reached the interface (Van Elshocht et al., Journal of Vacuum Science and Technology B 27, 209, 2009). No measured shift was compared for V.", "limits": "There is no silicon channel, gate metal or fixed charge, and the layer was put at the interface by hand. The potentials have no explicit long-range electrostatics. PET-MAD's energies favour large dipoles more than r²SCAN's do, so it probably exaggerates differences between layers. The slab's free faces can set its gap. The melt's height is fixed by an assumed volume for each oxide, which the added thickness mostly repeats.", "note": "This is one small glass. Its step scatters from glass to glass by 0.6 to 1.2 V, depending on the layer, so only the mean of many is a prediction. A state's shares are as our DFT code divides it among the atoms, and another division would give other shares.", "caution": "Some of these results are doubtful; see the notes after them.", "zero_of_the_shifts": "The blank only adds HfO₂ to HfO₂, which should shift nothing, yet its vacuum step lies 0.26 ± 0.05 V from that of the stack with no layer, for an unknown cause. So the zero of these shifts is unsure by about that much, and those from the blank were mostly more negative than the measured ones.", "threshold_shift_of_all_cells_V": {"mean": -0.297, "standard_error": 0.083, "cells": 126, "mean_from_the_stack_with_no_layer": -0.037}, "r2SCAN": {"vacuum_step_hafnia_less_silica_eV": -1.661, "slab_gap_eV": 2.828, "highest_filled_state_shares": {"O": 0.94, "Si": 0.02, "Hf": 0.0, "Dy": 0.03, "V": 0.01}, "lowest_empty_state_shares": {"O": 0.26, "Si": 0.01, "Hf": 0.02, "Dy": 0.01, "V": 0.7}, "threshold_shift_V": 0.044, "largest_force_left_eV_per_angstrom": 0.64, "dopants": {"Dy": {"effective_coordination_number": 4.97, "oxygen_bond_angstrom": 2.233, "share_of_its_oxygens_on_Si": 0.22, "share_of_its_oxygens_on_Hf": 0.5}, "V": {"effective_coordination_number": 3.78, "oxygen_bond_angstrom": 1.706, "share_of_its_oxygens_on_Si": 0.31, "share_of_its_oxygens_on_Hf": 0.38}}, "Si_O_Si_bridges": 45, "oxygens_on_one_Si": 7, "O_O_bonds": 0}, "structure_from_the_learned_potentials": {"cell_angstrom": [10.5, 10.5, 30.0], "elements": "O O O O Si O Si O O O O O Si O O Si Si Si O Si Si O O O Si O Si O O Si O O O Si O O O O O Si Si O O Si O O O O O Si Si O O O O O O Si Si O Si O O O Si Si O O Si O O Si O O Hf Hf O O O O O O O O O Hf Hf O Hf O Hf Hf Hf Hf O O Hf O Hf O O O O O O O O Hf Hf O Hf Hf Hf O O O Hf O O O O O O Hf O Hf O O O O O O Hf Hf O O O Hf O O O O Hf Hf O Dy O O O O O O O O V O O Dy O V O O Dy V V Dy O O", "tags": "101100001101111010111001000011101101111100010001011101000000111001010010112112121122211212111222212212111212222211222221211211111212212111122212111111111111111111111111", "positions_angstrom": [[2.517, 7.331, 10.627], [8.443, 6.073, 7.986], [7.586, 4.706, 13.854], [2.438, 9.582, 12.189], [9.724, 2.888, 8.468], [2.887, 0.908, 8.172], [4.263, 3.494, 7.14], [10.034, 6.24, 5.976], [0.787, 9.23, 10.275], [3.79, 8.783, 17.064], [4.219, 4.968, 6.473], [10.142, 6.554, 10.245], [3.404, 1.847, 9.447], [4.404, 8.699, 9.599], [1.291, 4.882, 11.575], [7.697, 0.242, 5.997], [2.216, 3.564, 11.788], [8.454, 5.959, 6.353], [7.276, 1.269, 11.674], [4.989, 5.178, 12.001], [6.376, 5.546, 14.579], [3.634, 6.554, 8.335], [2.22, 6.694, 6.17], [9.952, 0.945, 11.856], [1.938, 1.7, 7.086], [7.77, 4.581, 5.763], [6.352, 8.117, 6.257], [4.83, 7.526, 6.113], [7.882, 5.39, 10.524], [5.141, 9.875, 10.437], [6.277, 4.169, 11.885], [3.028, 2.708, 6.384], [8.906, 8.821, 9.156], [9.059, 5.636, 9.436], [8.655, 2.882, 7.28], [9.099, 1.9, 9.612], [8.991, 8.818, 16.838], [5.303, 5.979, 13.413], [2.385, 2.491, 10.55], [8.701, 1.813, 11.193], [7.491, 9.409, 8.64], [9.236, 10.458, 5.554], [0.541, 7.594, 8.071], [1.63, 8.437, 11.407], [6.641, 9.567, 5.525], [3.904, 3.24, 8.732], [10.012, 4.357, 9.102], [6.656, 9.868, 9.925], [6.643, 8.289, 7.84], [3.881, 7.178, 9.805], [8.042, 4.705, 12.084], [0.763, 7.459, 12.379], [7.672, 0.173, 7.632], [9.383, 5.627, 12.573], [0.144, 10.117, 7.839], [0.609, 8.67, 5.67], [5.844, 3.1, 6.969], [0.024, 8.908, 8.919], [0.727, 7.261, 6.471], [7.322, 1.73, 5.445], [0.169, 6.079, 11.724], [3.757, 4.086, 12.178], [4.786, 6.183, 10.75], [1.306, 0.767, 5.914], [0.179, 10.134, 6.208], [3.807, 9.856, 13.055], [0.671, 2.4, 7.886], [8.8, 3.316, 11.777], [3.73, 6.478, 6.737], [7.495, 7.1, 5.711], [4.488, 0.886, 10.215], [7.357, 3.101, 6.352], [7.44, 5.271, 20.1], [4.955, 1.854, 20.85], [7.425, 7.185, 24.127], [3.656, 5.524, 19.328], [0.864, 4.081, 15.629], [8.573, 1.936, 24.555], [1.389, 8.671, 15.991], [8.899, 3.687, 22.742], [10.241, 5.534, 20.86], [2.324, 8.999, 20.644], [3.323, 5.432, 24.552], [0.925, 3.683, 22.549], [0.886, 8.935, 24.507], [1.224, 0.268, 20.348], [1.024, 3.745, 20.381], [8.574, 8.934, 24.555], [6.202, 3.655, 20.474], [6.174, 3.688, 22.542], [6.355, 7.151, 20.393], [3.957, 1.734, 18.985], [1.19, 7.257, 20.484], [7.426, 3.685, 24.128], [3.329, 8.939, 24.551], [6.133, 8.937, 24.496], [4.765, 8.938, 23.021], [9.687, 5.556, 17.057], [10.017, 8.936, 23.033], [3.328, 1.936, 24.551], [7.827, 0.003, 18.894], [3.644, 3.685, 22.734], [2.788, 6.432, 15.967], [2.078, 4.464, 18.411], [5.052, 8.869, 20.854], [3.649, 7.186, 22.742], [2.299, 5.421, 20.798], [4.764, 1.937, 23.021], [7.428, 0.184, 24.128], [0.884, 1.937, 24.509], [10.016, 1.936, 23.034], [2.178, 3.684, 24.132], [6.489, 0.135, 20.411], [10.295, 8.997, 20.899], [8.898, 7.189, 22.736], [6.128, 5.436, 24.499], [2.178, 7.185, 24.132], [6.175, 7.184, 22.54], [0.927, 7.188, 22.548], [10.364, 1.886, 20.844], [3.648, 0.188, 22.735], [4.988, 7.098, 18.949], [4.09, 0.879, 13.426], [2.183, 0.185, 24.133], [10.308, 7.276, 18.986], [9.056, 8.953, 19.237], [7.403, 2.088, 20.345], [2.616, 0.168, 18.76], [7.591, 8.776, 20.669], [0.881, 5.44, 24.5], [5.025, 5.486, 20.955], [8.571, 5.438, 24.551], [4.762, 5.435, 23.023], [3.756, 8.908, 19.135], [6.132, 1.938, 24.495], [7.706, 7.279, 18.526], [2.301, 2.179, 20.167], [9.156, 5.609, 19.029], [9.695, 1.796, 16.78], [8.901, 0.185, 22.742], [0.927, 0.184, 22.552], [6.176, 0.185, 22.542], [1.247, 5.419, 16.845], [10.012, 5.439, 23.027], [7.077, 6.727, 15.466], [0.041, 10.387, 16.394], [4.748, 3.757, 19.067], [3.732, 8.788, 14.289], [6.373, 8.945, 16.796], [7.369, 3.229, 17.417], [0.706, 0.308, 14.342], [4.696, 2.133, 17.06], [9.513, 2.297, 14.064], [2.481, 7.179, 18.88], [0.249, 1.535, 13.304], [6.574, 2.194, 15.014], [5.116, 0.077, 18.969], [9.252, 3.634, 15.738], [1.579, 2.668, 12.969], [7.515, 7.882, 16.782], [5.603, 4.581, 15.673], [10.459, 10.454, 18.76], [5.782, 2.067, 12.9], [2.95, 8.157, 15.772], [6.01, 2.983, 16.382], [9.021, 1.841, 18.832], [5.039, 9.486, 12.007], [10.016, 3.798, 19.022]]}, "structure_after_r2SCAN": {"cell_angstrom": [10.5, 10.5, 30.0], "elements": "O O O O Si O Si O O O O O Si O O Si Si Si O Si Si O O O Si O Si O O Si O O O Si O O O O O Si Si O O Si O O O O O Si Si O O O O O O Si Si O Si O O O Si Si O O Si O O Si O O Hf Hf O O O O O O O O O Hf Hf O Hf O Hf Hf Hf Hf O O Hf O Hf O O O O O O O O Hf Hf O Hf Hf Hf O O O Hf O O O O O O Hf O Hf O O O O O O Hf Hf O O O Hf O O O O Hf Hf O Dy O O O O O O O O V O O Dy O V O O Dy V V Dy O O", "tags": "101100001101111010111001000011101101111100010001011101000000111001010010112112121122211212111222212212111212222211222221211211111212212111122212111111111111111111111111", "positions_angstrom": [[2.633, 7.418, 10.654], [8.443, 6.073, 7.986], [7.606, 5.138, 13.758], [2.419, 9.691, 12.138], [9.724, 2.888, 8.468], [2.887, 0.908, 8.172], [4.263, 3.494, 7.14], [10.034, 6.24, 5.976], [0.798, 9.239, 10.262], [3.335, 9.629, 16.744], [4.219, 4.968, 6.473], [10.218, 6.585, 10.211], [3.411, 1.848, 9.43], [4.41, 8.792, 9.482], [1.433, 4.958, 11.429], [7.697, 0.242, 5.997], [2.338, 3.66, 11.699], [8.454, 5.959, 6.353], [7.344, 1.248, 11.686], [5.088, 5.308, 11.837], [6.374, 6.057, 14.355], [3.634, 6.554, 8.335], [2.22, 6.694, 6.17], [10.056, 1.116, 11.897], [1.938, 1.7, 7.086], [7.77, 4.581, 5.763], [6.352, 8.117, 6.257], [4.83, 7.526, 6.113], [7.943, 5.537, 10.533], [5.158, 9.898, 10.396], [6.353, 4.285, 11.841], [3.028, 2.708, 6.384], [8.905, 8.812, 9.156], [9.112, 5.679, 9.417], [8.655, 2.882, 7.28], [9.124, 1.918, 9.629], [8.803, 9.587, 16.582], [5.314, 6.283, 13.129], [2.418, 2.487, 10.551], [8.74, 1.866, 11.216], [7.491, 9.409, 8.64], [9.236, 10.458, 5.554], [0.541, 7.594, 8.071], [1.671, 8.488, 11.391], [6.641, 9.567, 5.525], [3.904, 3.24, 8.732], [10.012, 4.357, 9.102], [6.68, 9.88, 9.932], [6.643, 8.289, 7.84], [3.932, 7.261, 9.738], [8.093, 4.826, 12.05], [0.842, 7.481, 12.358], [7.672, 0.173, 7.632], [9.555, 5.562, 12.536], [0.144, 10.117, 7.839], [0.609, 8.67, 5.67], [5.844, 3.1, 6.969], [0.024, 8.908, 8.919], [0.727, 7.261, 6.471], [7.322, 1.73, 5.445], [0.282, 6.106, 11.671], [3.894, 4.159, 11.997], [4.916, 6.248, 10.548], [1.306, 0.767, 5.914], [0.179, 10.134, 6.208], [3.802, 9.898, 12.99], [0.671, 2.4, 7.886], [8.734, 3.377, 11.762], [3.73, 6.478, 6.737], [7.495, 7.1, 5.711], [4.545, 0.944, 10.215], [7.357, 3.101, 6.352], [6.938, 6.041, 19.707], [4.472, 2.646, 20.495], [6.962, 7.966, 23.79], [3.184, 6.34, 18.879], [0.667, 5.126, 15.309], [8.109, 2.716, 24.218], [1.074, 8.541, 15.74], [8.436, 4.467, 22.405], [9.783, 6.323, 20.528], [1.864, 9.847, 20.331], [2.859, 6.212, 24.215], [0.462, 4.463, 22.212], [0.423, 9.715, 24.17], [0.78, 1.102, 20.073], [0.578, 4.563, 20.028], [8.111, 9.714, 24.218], [5.7, 4.433, 20.132], [5.71, 4.468, 22.205], [5.873, 7.921, 20.053], [3.493, 2.529, 18.593], [0.724, 8.046, 20.166], [6.962, 4.466, 23.791], [2.865, 9.72, 24.214], [5.669, 9.717, 24.159], [4.301, 9.718, 22.685], [9.265, 6.202, 16.751], [9.553, 9.716, 22.696], [2.864, 2.716, 24.214], [7.359, 0.742, 18.572], [3.181, 4.466, 22.397], [3.011, 6.896, 16.377], [1.469, 5.357, 18.147], [4.587, 9.665, 20.534], [3.185, 7.967, 22.405], [1.873, 6.228, 20.435], [4.301, 2.718, 22.684], [6.965, 0.965, 23.791], [0.42, 2.718, 24.173], [9.552, 2.717, 22.697], [1.714, 4.465, 23.795], [6.026, 0.934, 20.067], [9.81, 9.688, 20.598], [8.434, 7.969, 22.4], [5.664, 6.217, 24.162], [1.714, 7.966, 23.796], [5.711, 7.965, 22.203], [0.464, 7.969, 22.211], [9.912, 2.654, 20.534], [3.184, 0.969, 22.398], [4.522, 7.953, 18.613], [4.079, 0.913, 13.348], [1.719, 0.966, 23.796], [9.885, 8.005, 18.622], [8.577, 9.683, 18.926], [6.915, 2.879, 19.95], [2.067, 0.952, 18.28], [7.111, 9.519, 20.341], [0.417, 6.22, 24.163], [4.545, 6.28, 20.587], [8.107, 6.219, 24.214], [4.298, 6.216, 22.687], [3.296, 9.712, 18.847], [5.668, 2.719, 24.158], [7.283, 8.05, 18.115], [1.833, 2.958, 19.782], [8.695, 6.341, 18.704], [9.755, 2.406, 16.608], [8.437, 0.966, 22.405], [0.463, 0.965, 22.216], [5.712, 0.965, 22.205], [0.78, 6.474, 16.575], [9.548, 6.219, 22.69], [6.987, 7.377, 15.078], [0.219, 10.997, 16.482], [4.236, 4.539, 18.711], [3.655, 8.806, 14.201], [6.181, 9.664, 16.227], [7.213, 3.66, 16.967], [0.892, 0.624, 14.402], [4.405, 2.855, 16.75], [9.746, 2.665, 14.0], [2.003, 8.056, 18.579], [0.411, 1.776, 13.287], [6.212, 2.68, 14.623], [4.617, 0.867, 18.649], [9.276, 4.226, 15.451], [1.777, 2.871, 12.98], [7.345, 8.621, 16.361], [5.562, 5.198, 15.492], [9.986, 11.171, 18.59], [5.648, 2.14, 12.57], [2.797, 8.451, 15.697], [5.798, 3.518, 16.012], [8.632, 2.538, 18.476], [5.013, 9.473, 11.945], [9.499, 4.532, 18.763]]}, "notes_on_the_results": {"known_limit": "Where our DFT code holds a lanthanide's 4f shell in the core, it uses pslibrary's PAW files with an added f projector. That projector was set by agreement with VASP, so a repeat in VASP isn't wholly independent. "}, "run_times": ["melt and quench of 2 cells with the learned potential PET-MAD, 64 runs (168 atoms): 2,543 to 5,725 s each on 4 vCPUs (AMD EPYC, Intel Xeon).", "r²SCAN relaxation in our DFT code, 128 runs (168 atoms): 115 to 1,198 s each on 16 vCPUs (AMD EPYC, Intel Xeon).", "HSE06 single point in our DFT code, 4 runs (168 atoms): 693 to 1,513 s each on 16 vCPUs (AMD EPYC, Intel Xeon)."]}